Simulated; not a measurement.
{"formula": "MnTaO4", "space_group": "P-1", "property": "refractive index and optical absorption", "method": {"name": "r²SCAN+U by independent particles, moved to HSE06's gap, without excitons, local fields, phonons or spin–orbit coupling", "program": "dft", "known_error": "We have no test on magnets, and in our tests on 54 other crystals with direct gaps over 1.2 eV, it missed the refractive index measured below the gap by 3% on average."}, "notes": ["The onsets share the error of HSE06's gap. In our tests on 44 magnetic insulators of 3d metals, HSE06 missed the measured gap, mostly an edge of absorption, by 0.7 eV on average, and was usually too wide.", "The remaining notes are on the crystal's structure and ground state.", "In our tests on oxides, the gap in r²SCAN with a U missed measured ones by 0.5 eV on average, and was about as often too wide as too narrow.", "r²SCAN+U can choose the wrong magnetic order, or give one to a crystal that really has none."], "caution": "Some of these results are doubtful; see the notes after them.", "structure": {"cell": {"a": 4.668, "b": 5.002, "c": 5.707, "alpha": 87.1, "beta": 85.89, "gamma": 88.27}, "sites": [["Mn", "2i", 0.0005, 0.2466, 0.3441], ["Ta", "2i", 0.4879, 0.2529, 0.8309], ["O", "2i", 0.2267, 0.9168, 0.388], ["O", "2i", 0.2323, 0.4354, 0.6327], ["O", "2i", 0.2748, 0.4205, 0.1206], ["O", "2i", 0.2801, 0.933, 0.8966]], "relaxed_in": "r²SCAN+U (U = 1.7 eV on Mn)", "starting_structure": "a calculated one from the Materials Project"}, "values": {"refractive_index_at_long_wavelengths": 2.23, "electronic_permittivity": 4.97, "refractive_index_at_589_nm": 2.31, "refractive_index_at_589_nm_by_polarisation": {"at 35° from c": 2.12, "at 29° from a": 2.38, "at 27° from b": 2.44}, "birefringence_at_long_wavelengths": 0.28, "birefringence_at_589_nm": 0.323, "abbe_number": 17, "onset_of_direct_absorption_at_1_per_μm_eV": 2.99, "onset_above_band_gap_eV": 0.24, "onset_of_direct_absorption_at_10_per_μm_eV": 4.09, "direct_absorption_at_589_nm_per_μm": 0, "efficiency_of_an_ideal_solar_cell_0.5_μm_thick_by_direct_absorption_percent": 5.0}, "ground_state": {"method": "r²SCAN+U", "program": "dft", "energy_above_hull_meV_per_atom": 0, "magnetic_order": "antiferromagnetic"}, "notes_on_the_results": {"notes": ["Every transition is moved up by 1.39 eV, which makes the least direct gap 2.75 eV, as in HSE06. That is also its band gap, to within 0.02 eV.", "The transition across r²SCAN+U's least direct gap is forbidden or nearly so: its Kane energy 2|p|²/m is under 0.01 eV. The first transition at that point whose mean Kane energy is 1 eV or more lies 2.95 eV higher.", "Some polarisation reaches 1 per μm at 2.91 eV, and at 3.09 eV all of them do, a spread of 0.18 eV. The first polarisation lies at 31° from a and the last at 40° from c, 90° apart.", "Up to 10 eV, the mean ε₂, smoothed, has peaks of 0.78 at 3.2 eV and 6.6 at 7.2 eV.", "Sunlight (AM1.5G) offers 3.6 mA/cm² above the band gap of 2.75 eV, of which a film 500 nm thick on a mirror, with no reflection at its front, absorbs 2.2. With only the radiative loss of a perfect absorber with that gap, a film's efficiency would be 5.0%. That is as uncertain as the absorption near the edge.", "The shift exceeds the gap that it corrects, so the strength of the absorption near the edge is uncertain. Where that absorption is strong, the index is uncertain too, even at long wavelengths. In a magnet one shift for all transitions is crude, and those within an ion's own shell, which colour many such crystals, are missing."]}, "run_times": {"this_property": ["HSE06 single point with band energies (24 atoms, 3×3×3 k-mesh, bands at 8 k-points, spin-polarised): 60 s on 16 vCPUs (AMD EPYC).", "r²SCAN+U single point with independent-particle optics, 2 runs (24 atoms, 144 k-points, spin-polarised): 41 s (1 k-point for the optics, 70 empty bands) and 31 min (103 empty bands) on 16 vCPUs (AMD EPYC).", "Together these used 8.8 vCPU-hours."]}}